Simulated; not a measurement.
{"material": "amorphous Nb₀.₉Mg₀.₁O₂.₀₁N₀.₂₂ on GaN", "family": "amorphous insulators on GaN and silicon carbide", "design": {"channel": "GaN", "host": "Nb", "guest": "Mg", "share": 0.1, "nitrogen": 0.1}, "what": "one periodic stack of amorphous Nb₀.₉Mg₀.₁O₂.₀₁N₀.₂₂ and GaN(0001), with two interfaces", "formula": "Ga120Mg3Nb30H18N128O75", "method": "Quenched from the melt with the learned potential PET-MAD, and partly relaxed in r²SCAN with the channel's inner planes held. The barriers use this stack's line-up, HSE06 edges for the channel, and dielectric-dependent PBE0 edges for the vibrating glass. The channel is two mirrored halves, whose backs are capped with hydrogen and face each other across a gap.", "check_against_measurements": {"summary": "Barriers for holes were compared with 18 photoemission values from three groups, mostly of simple oxides on GaN. A change of insulator within one group's values was 0.63 eV off, against 1.03 eV for predicting no change, but among the metal oxides alone it was hardly better than predicting no change. Barriers for electrons failed the same check (1.6 eV off, no better than no change), and oxynitrides, the interface's own dipole and the other properties are unchecked.", "properties": {"barrier for holes": {"bar": "missed, with an error in a change of 0.63 eV, where 0.5 was allowed and predicting no change gives 1.03", "least_change_taken_as_resolved": "0.65 eV"}}, "failed": {"barrier for electrons": "an error in a change of 1.63 eV, against a bar of 0.50 and 1.60 for predicting no change"}}, "known_limit": "Against 12 measured cases on GaN and SiC, ten of this method's conduction edges were within about 0.8 eV, as often high as low. MgO's was about 3 eV too low, and that of an oxide of Al and Ti 1.5 eV too high. So a change in the barrier for electrons between insulators was no better than predicting none.", "caveats": ["By our own rule, a cell is partly crystallised if its cations' strongest Bragg peak is over half a perfect crystal's. Glassy ones have 0.15 to 0.4 of it, and some lie between.", "The hybrid's gaps of these glasses can miss those of real films by about 2 eV either way. Silica's is 9.9 eV against a measured 8.9 (Afanas'ev and Stesmans, 2000), and MgO's barriers on GaN are 2.3 eV for holes and 0.1 for electrons, against a measured 1.2 and 2.8 (Supardan and colleagues, 2019)."], "quench_ps": 13.8, "partly_crystallised": false, "strongest_bragg_peak_of_the_cations": 0.269, "barriers_ev": {"electrons": 0.968, "holes": 0.258}, "r2scan_gap_at_one_k_point_ev": 1.666, "largest_force_left_ev_angstrom": 0.084, "structure_from_learned_potential": {"lattice_angstrom": [[9.567, 5.524, 0.0], [-9.567, 5.524, 0.0], [0.0, 0.0, 50.957]], "sites_fractional": [["Ga", 0.9973, 0.5003, 0.5513], ["Ga", 0.171, 0.8362, 0.5502], ["Ga", 0.0094, 0.0065, 0.5509], ["Ga", 0.1773, 0.3408, 0.5536], ["Ga", 0.3375, 0.6689, 0.5518], ["Ga", 0.3397, 0.1724, 0.55], ["Ga", 0.5035, 0.5051, 0.5504], ["Ga", 0.6703, 0.8364, 0.5491], ["Ga", 0.4997, 0.0004, 0.5499], ["Ga", 0.666, 0.3364, 0.5505], ["Ga", 0.8359, 0.6684, 0.5503], ["Ga", 0.837, 0.1702, 0.5444], ["N", 0.168, 0.6664, 0.5395], ["N", 0.3364, 0.0035, 0.5374], ["N", 0.1727, 0.1746, 0.5384], ["N", 0.3359, 0.5044, 0.5379], ["N", 0.5022, 0.835, 0.5373], ["N", 0.5022, 0.3381, 0.5373], ["N", 0.6713, 0.6711, 0.5379], ["N", 0.8407, 0.0039, 0.5381], ["N", 0.6684, 0.1686, 0.5382], ["N", 0.8333, 0.5009, 0.537], ["N", 0.0028, 0.8364, 0.5384], ["N", 0.007, 0.3366, 0.5392], ["Ga", 0.1673, 0.6667, 0.5003], ["Ga", 0.3335, 0.0006, 0.4994], ["Ga", 0.1679, 0.1687, 0.5001], ["Ga", 0.3335, 0.5005, 0.5], ["Ga", 0.4994, 0.8327, 0.4995], ["Ga", 0.5, 0.3341, 0.4994], ["Ga", 0.667, 0.6663, 0.4996], ["Ga", 0.8345, 0.999, 0.4989], ["Ga", 0.6652, 0.167, 0.499], ["Ga", 0.8332, 0.5001, 0.4995], ["Ga", 0.0002, 0.8334, 0.4998], ["Ga", 0.0037, 0.336, 0.4996], ["N", 0.0, 0.5, 0.4871], ["N", 0.1667, 0.8333, 0.4871], ["N", 0.0, 0.0, 0.4871], ["N", 0.1667, 0.3333, 0.4871], ["N", 0.3333, 0.6667, 0.4871], ["N", 0.3333, 0.1667, 0.4871], ["N", 0.5, 0.5, 0.4871], ["N", 0.6667, 0.8333, 0.4871], ["N", 0.5, 0.0, 0.4871], ["N", 0.6667, 0.3333, 0.4871], ["N", 0.8333, 0.6667, 0.4871], ["N", 0.8333, 0.1667, 0.4871], ["Ga", 0.0, 0.5, 0.4487], ["Ga", 0.1667, 0.8333, 0.4487], ["Ga", 0.0, 0.0, 0.4487], ["Ga", 0.1667, 0.3333, 0.4487], ["Ga", 0.3333, 0.6667, 0.4487], ["Ga", 0.3333, 0.1667, 0.4487], ["Ga", 0.5, 0.5, 0.4487], ["Ga", 0.6667, 0.8333, 0.4487], ["Ga", 0.5, 0.0, 0.4487], ["Ga", 0.6667, 0.3333, 0.4487], ["Ga", 0.8333, 0.6667, 0.4487], ["Ga", 0.8333, 0.1667, 0.4487], ["N", 0.1667, 0.6667, 0.4361], ["N", 0.3333, 1.0, 0.4361], ["N", 0.1667, 0.1667, 0.4361], ["N", 0.3333, 0.5, 0.4361], ["N", 0.5, 0.8333, 0.4361], ["N", 0.5, 0.3333, 0.4361], ["N", 0.6667, 0.6667, 0.4361], ["N", 0.8333, 1.0, 0.4361], ["N", 0.6667, 0.1667, 0.4361], ["N", 0.8333, 0.5, 0.4361], ["N", 0.0, 0.8333, 0.4361], ["N", 1.0, 0.3333, 0.4361], ["Ga", 0.1667, 0.6667, 0.3977], ["Ga", 0.3333, 1.0, 0.3977], ["Ga", 0.1667, 0.1667, 0.3977], ["Ga", 0.3333, 0.5, 0.3977], ["Ga", 0.5, 0.8333, 0.3977], ["Ga", 0.5, 0.3333, 0.3977], ["Ga", 0.6667, 0.6667, 0.3977], ["Ga", 0.8333, 1.0, 0.3977], ["Ga", 0.6667, 0.1667, 0.3977], ["Ga", 0.8333, 0.5, 0.3977], ["Ga", 0.0, 0.8333, 0.3977], ["Ga", 1.0, 0.3333, 0.3977], ["N", 0.0, 0.5, 0.3851], ["N", 0.1667, 0.8333, 0.3851], ["N", 0.0, 0.0, 0.3851], ["N", 0.1667, 0.3333, 0.3851], ["N", 0.3333, 0.6667, 0.3851], ["N", 0.3333, 0.1667, 0.3851], ["N", 0.5, 0.5, 0.3851], ["N", 0.6667, 0.8333, 0.3851], ["N", 0.5, 0.0, 0.3851], ["N", 0.6667, 0.3333, 0.3851], ["N", 0.8333, 0.6667, 0.3851], ["N", 0.8333, 0.1667, 0.3851], ["Ga", 0.0, 0.5, 0.3467], ["Ga", 0.1667, 0.8333, 0.3467], ["Ga", 0.0, 0.0, 0.3467], ["Ga", 0.1667, 0.3333, 0.3467], ["Ga", 0.3333, 0.6667, 0.3467], ["Ga", 0.3333, 0.1667, 0.3467], ["Ga", 0.5, 0.5, 0.3467], ["Ga", 0.6667, 0.8333, 0.3467], ["Ga", 0.5, 0.0, 0.3467], ["Ga", 0.6667, 0.3333, 0.3467], ["Ga", 0.8333, 0.6667, 0.3467], ["Ga", 0.8333, 0.1667, 0.3467], ["N", 0.1667, 0.6667, 0.3342], ["N", 0.3333, 1.0, 0.3342], ["N", 0.1667, 0.1667, 0.3342], ["N", 0.3333, 0.5, 0.3342], ["N", 0.5, 0.8333, 0.3342], ["N", 0.5, 0.3333, 0.3342], ["N", 0.6667, 0.6667, 0.3342], ["N", 0.8333, 1.0, 0.3342], ["N", 0.6667, 0.1667, 0.3342], ["N", 0.8333, 0.5, 0.3342], ["N", 0.0, 0.8333, 0.3342], ["N", 1.0, 0.3333, 0.3342], ["H", 0.3333, 1.0, 0.3142], ["H", 0.1667, 0.1667, 0.3142], ["H", 0.3333, 0.5, 0.3142], ["H", 0.5, 0.8333, 0.3142], ["H", 0.6667, 0.6667, 0.3142], ["H", 0.6667, 0.1667, 0.3142], ["H", 0.8333, 0.5, 0.3142], ["H", 0.0, 0.8333, 0.3142], ["H", 1.0, 0.3333, 0.3142], ["Ga", 0.9972, 0.5044, 0.9982], ["Ga", 0.1665, 0.833, 0.001], ["Ga", 0.9984, 0.999, 0.9993], ["Ga", 0.1656, 0.3329, 0.9994], ["Ga", 0.3313, 0.6666, 0.0], ["Ga", 0.331, 0.166, 0.0011], ["Ga", 0.4967, 0.5014, 0.0015], ["Ga", 0.6647, 0.8287, 0.9994], ["Ga", 0.5004, 0.9989, 0.0021], ["Ga", 0.6671, 0.332, 0.0008], ["Ga", 0.8292, 0.6637, 0.9993], ["Ga", 0.8299, 0.1645, 0.0006], ["N", 0.1645, 0.6648, 0.0124], ["N", 0.3328, 0.0001, 0.0138], ["N", 0.1636, 0.1664, 0.0122], ["N", 0.3287, 0.4991, 0.0131], ["N", 0.4992, 0.8303, 0.0123], ["N", 0.4996, 0.3338, 0.0119], ["N", 0.6658, 0.6652, 0.0133], ["N", 0.8313, 0.9977, 0.0128], ["N", 0.6658, 0.1661, 0.0133], ["N", 0.8324, 0.5004, 0.0127], ["N", 0.9971, 0.8315, 0.0115], ["N", 0.9983, 0.3357, 0.0106], ["Ga", 0.1662, 0.666, 0.0508], ["Ga", 0.3332, 0.9999, 0.0515], ["Ga", 0.1658, 0.1666, 0.0508], ["Ga", 0.3325, 0.4999, 0.0511], ["Ga", 0.5002, 0.8324, 0.0509], ["Ga", 0.5003, 0.3335, 0.0509], ["Ga", 0.6672, 0.667, 0.0511], ["Ga", 0.833, 0.9993, 0.0508], ["Ga", 0.6669, 0.1668, 0.0514], ["Ga", 0.8339, 0.5006, 0.0508], ["Ga", 0.9992, 0.833, 0.0505], ["Ga", 0.0001, 0.3343, 0.0502], ["N", 0.0, 0.5, 0.0635], ["N", 0.1667, 0.8333, 0.0635], ["N", 0.0, 0.0, 0.0635], ["N", 0.1667, 0.3333, 0.0635], ["N", 0.3333, 0.6667, 0.0635], ["N", 0.3333, 0.1667, 0.0635], ["N", 0.5, 0.5, 0.0635], ["N", 0.6667, 0.8333, 0.0635], ["N", 0.5, 0.0, 0.0635], ["N", 0.6667, 0.3333, 0.0635], ["N", 0.8333, 0.6667, 0.0635], ["N", 0.8333, 0.1667, 0.0635], ["Ga", 0.0, 0.5, 0.1019], ["Ga", 0.1667, 0.8333, 0.1019], ["Ga", 0.0, 0.0, 0.1019], ["Ga", 0.1667, 0.3333, 0.1019], ["Ga", 0.3333, 0.6667, 0.1019], ["Ga", 0.3333, 0.1667, 0.1019], ["Ga", 0.5, 0.5, 0.1019], ["Ga", 0.6667, 0.8333, 0.1019], ["Ga", 0.5, 0.0, 0.1019], ["Ga", 0.6667, 0.3333, 0.1019], ["Ga", 0.8333, 0.6667, 0.1019], ["Ga", 0.8333, 0.1667, 0.1019], ["N", 0.1667, 0.6667, 0.1145], ["N", 0.3333, 1.0, 0.1145], ["N", 0.1667, 0.1667, 0.1145], ["N", 0.3333, 0.5, 0.1145], ["N", 0.5, 0.8333, 0.1145], ["N", 0.5, 0.3333, 0.1145], ["N", 0.6667, 0.6667, 0.1145], ["N", 0.8333, 1.0, 0.1145], ["N", 0.6667, 0.1667, 0.1145], ["N", 0.8333, 0.5, 0.1145], ["N", 0.0, 0.8333, 0.1145], ["N", 1.0, 0.3333, 0.1145], ["Ga", 0.1667, 0.6667, 0.1529], ["Ga", 0.3333, 1.0, 0.1529], ["Ga", 0.1667, 0.1667, 0.1529], ["Ga", 0.3333, 0.5, 0.1529], ["Ga", 0.5, 0.8333, 0.1529], ["Ga", 0.5, 0.3333, 0.1529], ["Ga", 0.6667, 0.6667, 0.1529], ["Ga", 0.8333, 1.0, 0.1529], ["Ga", 0.6667, 0.1667, 0.1529], ["Ga", 0.8333, 0.5, 0.1529], ["Ga", 0.0, 0.8333, 0.1529], ["Ga", 1.0, 0.3333, 0.1529], ["N", 0.0, 0.5, 0.1655], ["N", 0.1667, 0.8333, 0.1655], ["N", 0.0, 0.0, 0.1655], ["N", 0.1667, 0.3333, 0.1655], ["N", 0.3333, 0.6667, 0.1655], ["N", 0.3333, 0.1667, 0.1655], ["N", 0.5, 0.5, 0.1655], ["N", 0.6667, 0.8333, 0.1655], ["N", 0.5, 0.0, 0.1655], ["N", 0.6667, 0.3333, 0.1655], ["N", 0.8333, 0.6667, 0.1655], ["N", 0.8333, 0.1667, 0.1655], ["Ga", 0.0, 0.5, 0.2039], ["Ga", 0.1667, 0.8333, 0.2039], ["Ga", 0.0, 0.0, 0.2039], ["Ga", 0.1667, 0.3333, 0.2039], ["Ga", 0.3333, 0.6667, 0.2039], ["Ga", 0.3333, 0.1667, 0.2039], ["Ga", 0.5, 0.5, 0.2039], ["Ga", 0.6667, 0.8333, 0.2039], ["Ga", 0.5, 0.0, 0.2039], ["Ga", 0.6667, 0.3333, 0.2039], ["Ga", 0.8333, 0.6667, 0.2039], ["Ga", 0.8333, 0.1667, 0.2039], ["N", 0.1667, 0.6667, 0.2164], ["N", 0.3333, 1.0, 0.2164], ["N", 0.1667, 0.1667, 0.2164], ["N", 0.3333, 0.5, 0.2164], ["N", 0.5, 0.8333, 0.2164], ["N", 0.5, 0.3333, 0.2164], ["N", 0.6667, 0.6667, 0.2164], ["N", 0.8333, 1.0, 0.2164], ["N", 0.6667, 0.1667, 0.2164], ["N", 0.8333, 0.5, 0.2164], ["N", 0.0, 0.8333, 0.2164], ["N", 1.0, 0.3333, 0.2164], ["H", 0.3333, 1.0, 0.2365], ["H", 0.1667, 0.1667, 0.2365], ["H", 0.3333, 0.5, 0.2365], ["H", 0.5, 0.8333, 0.2365], ["H", 0.6667, 0.6667, 0.2365], ["H", 0.6667, 0.1667, 0.2365], ["H", 0.8333, 0.5, 0.2365], ["H", 0.0, 0.8333, 0.2365], ["H", 1.0, 0.3333, 0.2365], ["O", 0.8682, 0.6144, 0.8481], ["Nb", 0.3632, 0.4876, 0.6121], ["Nb", 0.9458, 0.9708, 0.797], ["O", 0.1939, 0.8674, 0.8617], ["Nb", 0.8785, 0.4696, 0.6712], ["O", 0.4966, 0.5125, 0.5859], ["O", 0.8364, 0.6511, 0.5864], ["O", 0.7201, 0.7497, 0.9126], ["O", 0.4527, 0.4404, 0.8594], ["O", 0.4216, 0.8703, 0.827], ["O", 0.6623, 0.4514, 0.632], ["Nb", 0.6336, 0.9511, 0.8255], ["O", 0.7947, 0.6323, 0.9629], ["O", 0.3534, 0.6137, 0.851], ["Nb", 0.6808, 0.2723, 0.8511], ["Mg", 0.5222, 0.4264, 0.8971], ["Nb", 0.0105, 0.4431, 0.8914], ["O", 0.3007, 0.0949, 0.6334], ["O", 0.5681, 0.1765, 0.6349], ["O", 0.1137, 0.6062, 0.8632], ["O", 0.8712, 0.3434, 0.9192], ["O", 0.9465, 0.47, 0.5858], ["O", 0.5915, 0.9482, 0.6363], ["O", 0.1922, 0.3506, 0.9626], ["N", 0.9741, 0.5971, 0.9048], ["Nb", 0.2716, 0.4078, 0.8486], ["O", 0.0393, 0.9303, 0.8252], ["O", 0.1904, 0.8419, 0.9653], ["O", 0.6992, 0.697, 0.8622], ["O", 0.3244, 0.3208, 0.749], ["O", 0.8125, 0.8123, 0.7776], ["O", 0.6367, 0.9488, 0.6842], ["O", 0.2122, 0.3751, 0.5893], ["Nb", 0.6586, 0.5355, 0.845], ["O", 0.827, 0.0215, 0.8128], ["N", 0.403, 0.5723, 0.7679], ["O", 0.4901, 0.9971, 0.9658], ["O", 0.5086, 0.6903, 0.6289], ["O", 0.3057, 0.5122, 0.7089], ["O", 0.4118, 0.305, 0.6848], ["Nb", 0.6115, 0.089, 0.6658], ["O", 0.8626, 0.3392, 0.8666], ["O", 0.8144, 0.1338, 0.9647], ["Nb", 0.7882, 0.8868, 0.8813], ["Nb", 0.5468, 0.4492, 0.6667], ["N", 0.6643, 0.9093, 0.8593], ["O", 0.448, 0.5249, 0.919], ["O", 0.5866, 0.8179, 0.796], ["Nb", 0.4247, 0.5028, 0.7367], ["O", 0.4844, 0.5285, 0.9658], ["N", 0.6798, 0.8158, 0.9619], ["O", 0.21, 0.2061, 0.8444], ["Nb", 0.1033, 0.0282, 0.8578], ["O", 0.789, 0.8433, 0.6602], ["O", 0.0903, 0.3749, 0.7608], ["Nb", 0.8175, 0.4544, 0.9395], ["N", 0.648, 0.337, 0.5872], ["N", 0.5439, 0.6106, 0.6792], ["O", 0.9152, 0.4933, 0.6365], ["O", 0.2554, 0.8767, 0.9188], ["Nb", 0.8241, 0.9924, 0.9477], ["O", 0.7048, 0.3351, 0.9651], ["Mg", 0.1479, 0.6877, 0.9389], ["Nb", 0.9629, 0.8453, 0.6638], ["N", 0.078, 0.1243, 0.7795], ["O", 0.3697, 0.682, 0.5882], ["O", 0.7085, 0.4579, 0.6835], ["O", 0.1918, 0.8648, 0.5862], ["O", 0.9878, 0.54, 0.9618], ["O", 0.2417, 0.0889, 0.8865], ["O", 0.1728, 0.5208, 0.9194], ["Nb", 0.8083, 0.4917, 0.6039], ["O", 0.9625, 0.8483, 0.8813], ["O", 0.3794, 0.7421, 0.672], ["O", 0.7785, 0.2637, 0.6734], ["O", 0.3496, 0.1652, 0.5864], ["O", 0.6494, 0.4061, 0.8731], ["O", 0.46, 0.0684, 0.6818], ["Nb", 0.5891, 0.7827, 0.6634], ["O", 0.2474, 0.4825, 0.646], ["O", 0.6722, 0.4827, 0.9244], ["O", 0.4568, 0.1265, 0.9187], ["O", 0.4069, 0.8568, 0.8831], ["Nb", 0.3498, 0.0087, 0.949], ["O", 0.8167, 0.0123, 0.9111], ["Nb", 0.1949, 0.3252, 0.7766], ["O", 0.4981, 0.9786, 0.5857], ["Nb", 0.3024, 0.5058, 0.9426], ["O", 0.1064, 0.99, 0.6804], ["O", 0.2303, 0.4044, 0.8133], ["O", 0.6185, 0.6011, 0.7453], ["Nb", 0.6487, 0.641, 0.9425], ["O", 0.672, 0.1365, 0.826], ["Nb", 0.6044, 0.6734, 0.7808], ["Nb", 0.5302, 0.8492, 0.6035], ["O", 0.9521, 0.0508, 0.8658], ["O", 0.0319, 0.8621, 0.6298], ["Nb", 0.4963, 0.2666, 0.615], ["O", 0.3226, 0.1428, 0.9652], ["O", 0.0594, 0.5172, 0.6848], ["O", 0.3152, 0.6549, 0.9628], ["O", 0.9826, 0.0032, 0.9628], ["Mg", 0.3072, 0.109, 0.6735], ["Nb", 0.0032, 0.7029, 0.8734], ["Nb", 0.1725, 0.9937, 0.6057], ["O", 0.6721, 0.3795, 0.8249], ["Nb", 0.2493, 0.5612, 0.6778], ["O", 0.0523, 0.0321, 0.5863], ["Nb", 0.3146, 0.7574, 0.8544], ["Nb", 0.3605, 0.0133, 0.8897], ["N", 0.4171, 0.3771, 0.6323], ["O", 0.6804, 0.8672, 0.585], ["O", 0.5066, 0.1277, 0.8658], ["O", 0.6067, 0.5723, 0.81], ["O", 0.9435, 0.681, 0.6759], ["O", 0.1342, 0.3801, 0.8737]]}, "structure_after_r2scan": {"lattice_angstrom": [[9.567, 5.524, 0.0], [-9.567, 5.524, 0.0], [0.0, 0.0, 50.957]], "sites_fractional": [["Ga", 0.9955, 0.4989, 0.5517], ["Ga", 0.1696, 0.8349, 0.5504], ["Ga", 0.0081, 0.0052, 0.5511], ["Ga", 0.176, 0.3395, 0.5534], ["Ga", 0.336, 0.6676, 0.5518], ["Ga", 0.3379, 0.1703, 0.5502], ["Ga", 0.5018, 0.5038, 0.551], ["Ga", 0.669, 0.835, 0.5496], ["Ga", 0.4986, 0.9988, 0.5503], ["Ga", 0.6642, 0.3347, 0.5509], ["Ga", 0.8343, 0.6666, 0.5508], ["Ga", 0.8359, 0.1693, 0.5451], ["N", 0.1664, 0.6652, 0.5395], ["N", 0.3355, 0.002, 0.5374], ["N", 0.1716, 0.1731, 0.5384], ["N", 0.3351, 0.5036, 0.5379], ["N", 0.5014, 0.8339, 0.5374], ["N", 0.5005, 0.3368, 0.5375], ["N", 0.67, 0.6698, 0.5381], ["N", 0.8392, 0.0028, 0.5383], ["N", 0.6673, 0.1672, 0.5382], ["N", 0.8317, 0.4995, 0.5372], ["N", 0.0015, 0.835, 0.5385], ["N", 0.0058, 0.3356, 0.5392], ["Ga", 0.167, 0.6665, 0.5005], ["Ga", 0.3334, 0.0004, 0.4996], ["Ga", 0.1679, 0.1685, 0.5002], ["Ga", 0.3336, 0.5005, 0.5001], ["Ga", 0.4993, 0.8327, 0.4997], ["Ga", 0.4998, 0.3341, 0.4997], ["Ga", 0.6669, 0.6662, 0.4999], ["Ga", 0.8344, 0.9989, 0.4992], ["Ga", 0.6651, 0.1669, 0.4993], ["Ga", 0.833, 0.5001, 0.4997], ["Ga", 0.9999, 0.8331, 0.5001], ["Ga", 0.0034, 0.3359, 0.4998], ["N", 0.0, 0.5, 0.4871], ["N", 0.1667, 0.8333, 0.4871], ["N", 0.0, 0.0, 0.4871], ["N", 0.1667, 0.3333, 0.4871], ["N", 0.3333, 0.6667, 0.4871], ["N", 0.3333, 0.1667, 0.4871], ["N", 0.5, 0.5, 0.4871], ["N", 0.6667, 0.8333, 0.4871], ["N", 0.5, 0.0, 0.4871], ["N", 0.6667, 0.3333, 0.4871], ["N", 0.8333, 0.6667, 0.4871], ["N", 0.8333, 0.1667, 0.4871], ["Ga", 0.0, 0.5, 0.4487], ["Ga", 0.1667, 0.8333, 0.4487], ["Ga", 0.0, 0.0, 0.4487], ["Ga", 0.1667, 0.3333, 0.4487], ["Ga", 0.3333, 0.6667, 0.4487], ["Ga", 0.3333, 0.1667, 0.4487], ["Ga", 0.5, 0.5, 0.4487], ["Ga", 0.6667, 0.8333, 0.4487], ["Ga", 0.5, 0.0, 0.4487], ["Ga", 0.6667, 0.3333, 0.4487], ["Ga", 0.8333, 0.6667, 0.4487], ["Ga", 0.8333, 0.1667, 0.4487], ["N", 0.1667, 0.6667, 0.4361], ["N", 0.3333, 1.0, 0.4361], ["N", 0.1667, 0.1667, 0.4361], ["N", 0.3333, 0.5, 0.4361], ["N", 0.5, 0.8333, 0.4361], ["N", 0.5, 0.3333, 0.4361], ["N", 0.6667, 0.6667, 0.4361], ["N", 0.8333, 1.0, 0.4361], ["N", 0.6667, 0.1667, 0.4361], ["N", 0.8333, 0.5, 0.4361], ["N", 0.0, 0.8333, 0.4361], ["N", 1.0, 0.3333, 0.4361], ["Ga", 0.1667, 0.6667, 0.3977], ["Ga", 0.3333, 1.0, 0.3977], ["Ga", 0.1667, 0.1667, 0.3977], ["Ga", 0.3333, 0.5, 0.3977], ["Ga", 0.5, 0.8333, 0.3977], ["Ga", 0.5, 0.3333, 0.3977], ["Ga", 0.6667, 0.6667, 0.3977], ["Ga", 0.8333, 1.0, 0.3977], ["Ga", 0.6667, 0.1667, 0.3977], ["Ga", 0.8333, 0.5, 0.3977], ["Ga", 0.0, 0.8333, 0.3977], ["Ga", 1.0, 0.3333, 0.3977], ["N", 0.0, 0.5, 0.3851], ["N", 0.1667, 0.8333, 0.3851], ["N", 0.0, 0.0, 0.3851], ["N", 0.1667, 0.3333, 0.3851], ["N", 0.3333, 0.6667, 0.3851], ["N", 0.3333, 0.1667, 0.3851], ["N", 0.5, 0.5, 0.3851], ["N", 0.6667, 0.8333, 0.3851], ["N", 0.5, 0.0, 0.3851], ["N", 0.6667, 0.3333, 0.3851], ["N", 0.8333, 0.6667, 0.3851], ["N", 0.8333, 0.1667, 0.3851], ["Ga", 0.0, 0.5, 0.3467], ["Ga", 0.1667, 0.8333, 0.3467], ["Ga", 0.0, 0.0, 0.3467], ["Ga", 0.1667, 0.3333, 0.3467], ["Ga", 0.3333, 0.6667, 0.3467], ["Ga", 0.3333, 0.1667, 0.3467], ["Ga", 0.5, 0.5, 0.3467], ["Ga", 0.6667, 0.8333, 0.3467], ["Ga", 0.5, 0.0, 0.3467], ["Ga", 0.6667, 0.3333, 0.3467], ["Ga", 0.8333, 0.6667, 0.3467], ["Ga", 0.8333, 0.1667, 0.3467], ["N", 0.1667, 0.6667, 0.3342], ["N", 0.3333, 1.0, 0.3342], ["N", 0.1667, 0.1667, 0.3342], ["N", 0.3333, 0.5, 0.3342], ["N", 0.5, 0.8333, 0.3342], ["N", 0.5, 0.3333, 0.3342], ["N", 0.6667, 0.6667, 0.3342], ["N", 0.8333, 1.0, 0.3342], ["N", 0.6667, 0.1667, 0.3342], ["N", 0.8333, 0.5, 0.3342], ["N", 0.0, 0.8333, 0.3342], ["N", 1.0, 0.3333, 0.3342], ["H", 0.3333, 1.0, 0.3142], ["H", 0.1667, 0.1667, 0.3142], ["H", 0.3333, 0.5, 0.3142], ["H", 0.5, 0.8333, 0.3142], ["H", 0.6667, 0.6667, 0.3142], ["H", 0.6667, 0.1667, 0.3142], ["H", 0.8333, 0.5, 0.3142], ["H", 0.0, 0.8333, 0.3142], ["H", 1.0, 0.3333, 0.3142], ["Ga", 0.9972, 0.5023, 0.9989], ["Ga", 0.1667, 0.8322, 0.0011], ["Ga", 0.999, 0.9988, 0.9992], ["Ga", 0.1634, 0.3302, 0.0], ["Ga", 0.3304, 0.6639, 0.998], ["Ga", 0.3303, 0.1648, 0.0016], ["Ga", 0.4958, 0.5003, 0.0008], ["Ga", 0.6661, 0.828, 0.9991], ["Ga", 0.5, 0.9987, 0.0013], ["Ga", 0.6674, 0.3313, 0.001], ["Ga", 0.8307, 0.6633, 0.9994], ["Ga", 0.8286, 0.1628, 0.0005], ["N", 0.1661, 0.6643, 0.0123], ["N", 0.3332, 0.9993, 0.0138], ["N", 0.1634, 0.165, 0.0127], ["N", 0.3287, 0.4983, 0.0126], ["N", 0.4983, 0.829, 0.0114], ["N", 0.4993, 0.3336, 0.0119], ["N", 0.6652, 0.663, 0.013], ["N", 0.8318, 0.9969, 0.0129], ["N", 0.6648, 0.1643, 0.0135], ["N", 0.8328, 0.5003, 0.0131], ["N", 0.9976, 0.8313, 0.0117], ["N", 0.9969, 0.3335, 0.0112], ["Ga", 0.1669, 0.666, 0.0506], ["Ga", 0.3334, 0.9998, 0.0515], ["Ga", 0.1656, 0.1663, 0.051], ["Ga", 0.3326, 0.5003, 0.0508], ["Ga", 0.4998, 0.8321, 0.0503], ["Ga", 0.5003, 0.3338, 0.0508], ["Ga", 0.6671, 0.6667, 0.0509], ["Ga", 0.8331, 0.9992, 0.0508], ["Ga", 0.6666, 0.1663, 0.0514], ["Ga", 0.8339, 0.5008, 0.051], ["Ga", 0.9993, 0.8331, 0.0505], ["Ga", 0.9996, 0.3338, 0.0503], ["N", 0.0, 0.5, 0.0635], ["N", 0.1667, 0.8333, 0.0635], ["N", 0.0, 0.0, 0.0635], ["N", 0.1667, 0.3333, 0.0635], ["N", 0.3333, 0.6667, 0.0635], ["N", 0.3333, 0.1667, 0.0635], ["N", 0.5, 0.5, 0.0635], ["N", 0.6667, 0.8333, 0.0635], ["N", 0.5, 0.0, 0.0635], ["N", 0.6667, 0.3333, 0.0635], ["N", 0.8333, 0.6667, 0.0635], ["N", 0.8333, 0.1667, 0.0635], ["Ga", 0.0, 0.5, 0.1019], ["Ga", 0.1667, 0.8333, 0.1019], ["Ga", 0.0, 0.0, 0.1019], ["Ga", 0.1667, 0.3333, 0.1019], ["Ga", 0.3333, 0.6667, 0.1019], ["Ga", 0.3333, 0.1667, 0.1019], ["Ga", 0.5, 0.5, 0.1019], ["Ga", 0.6667, 0.8333, 0.1019], ["Ga", 0.5, 0.0, 0.1019], ["Ga", 0.6667, 0.3333, 0.1019], ["Ga", 0.8333, 0.6667, 0.1019], ["Ga", 0.8333, 0.1667, 0.1019], ["N", 0.1667, 0.6667, 0.1145], ["N", 0.3333, 1.0, 0.1145], ["N", 0.1667, 0.1667, 0.1145], ["N", 0.3333, 0.5, 0.1145], ["N", 0.5, 0.8333, 0.1145], ["N", 0.5, 0.3333, 0.1145], ["N", 0.6667, 0.6667, 0.1145], ["N", 0.8333, 1.0, 0.1145], ["N", 0.6667, 0.1667, 0.1145], ["N", 0.8333, 0.5, 0.1145], ["N", 0.0, 0.8333, 0.1145], ["N", 1.0, 0.3333, 0.1145], ["Ga", 0.1667, 0.6667, 0.1529], ["Ga", 0.3333, 1.0, 0.1529], ["Ga", 0.1667, 0.1667, 0.1529], ["Ga", 0.3333, 0.5, 0.1529], ["Ga", 0.5, 0.8333, 0.1529], ["Ga", 0.5, 0.3333, 0.1529], ["Ga", 0.6667, 0.6667, 0.1529], ["Ga", 0.8333, 1.0, 0.1529], ["Ga", 0.6667, 0.1667, 0.1529], ["Ga", 0.8333, 0.5, 0.1529], ["Ga", 0.0, 0.8333, 0.1529], ["Ga", 1.0, 0.3333, 0.1529], ["N", 0.0, 0.5, 0.1655], ["N", 0.1667, 0.8333, 0.1655], ["N", 0.0, 0.0, 0.1655], ["N", 0.1667, 0.3333, 0.1655], ["N", 0.3333, 0.6667, 0.1655], ["N", 0.3333, 0.1667, 0.1655], ["N", 0.5, 0.5, 0.1655], ["N", 0.6667, 0.8333, 0.1655], ["N", 0.5, 0.0, 0.1655], ["N", 0.6667, 0.3333, 0.1655], ["N", 0.8333, 0.6667, 0.1655], ["N", 0.8333, 0.1667, 0.1655], ["Ga", 0.0, 0.5, 0.2039], ["Ga", 0.1667, 0.8333, 0.2039], ["Ga", 0.0, 0.0, 0.2039], ["Ga", 0.1667, 0.3333, 0.2039], ["Ga", 0.3333, 0.6667, 0.2039], ["Ga", 0.3333, 0.1667, 0.2039], ["Ga", 0.5, 0.5, 0.2039], ["Ga", 0.6667, 0.8333, 0.2039], ["Ga", 0.5, 0.0, 0.2039], ["Ga", 0.6667, 0.3333, 0.2039], ["Ga", 0.8333, 0.6667, 0.2039], ["Ga", 0.8333, 0.1667, 0.2039], ["N", 0.1667, 0.6667, 0.2164], ["N", 0.3333, 1.0, 0.2164], ["N", 0.1667, 0.1667, 0.2164], ["N", 0.3333, 0.5, 0.2164], ["N", 0.5, 0.8333, 0.2164], ["N", 0.5, 0.3333, 0.2164], ["N", 0.6667, 0.6667, 0.2164], ["N", 0.8333, 1.0, 0.2164], ["N", 0.6667, 0.1667, 0.2164], ["N", 0.8333, 0.5, 0.2164], ["N", 0.0, 0.8333, 0.2164], ["N", 1.0, 0.3333, 0.2164], ["H", 0.3333, 1.0, 0.2365], ["H", 0.1667, 0.1667, 0.2365], ["H", 0.3333, 0.5, 0.2365], ["H", 0.5, 0.8333, 0.2365], ["H", 0.6667, 0.6667, 0.2365], ["H", 0.6667, 0.1667, 0.2365], ["H", 0.8333, 0.5, 0.2365], ["H", 0.0, 0.8333, 0.2365], ["H", 1.0, 0.3333, 0.2365], ["O", 0.8291, 0.5775, 0.8539], ["Nb", 0.3576, 0.4814, 0.6125], ["Nb", 0.91, 0.943, 0.7964], ["O", 0.1622, 0.8412, 0.8615], ["Nb", 0.8689, 0.4569, 0.6715], ["O", 0.4938, 0.5119, 0.5863], ["O", 0.8304, 0.6456, 0.5867], ["O", 0.6667, 0.7152, 0.912], ["O", 0.4132, 0.4161, 0.8523], ["O", 0.3932, 0.8549, 0.8267], ["O", 0.6548, 0.4443, 0.6319], ["Nb", 0.6036, 0.9287, 0.8254], ["O", 0.8063, 0.638, 0.9628], ["O", 0.3069, 0.5837, 0.8477], ["Nb", 0.6542, 0.2496, 0.8524], ["Mg", 0.488, 0.3334, 0.9076], ["Nb", 0.9943, 0.4225, 0.8912], ["O", 0.2933, 0.0854, 0.6335], ["O", 0.5604, 0.1715, 0.6358], ["O", 0.0782, 0.5795, 0.8648], ["O", 0.8638, 0.3271, 0.921], ["O", 0.9427, 0.4672, 0.5859], ["O", 0.5806, 0.9407, 0.6367], ["O", 0.177, 0.3341, 0.9635], ["N", 0.956, 0.5836, 0.9086], ["Nb", 0.2314, 0.378, 0.8454], ["O", 0.0035, 0.8985, 0.8244], ["O", 0.1901, 0.8408, 0.9655], ["O", 0.6697, 0.6742, 0.8614], ["O", 0.2934, 0.2908, 0.7479], ["O", 0.7783, 0.7919, 0.7761], ["O", 0.6271, 0.9382, 0.6845], ["O", 0.209, 0.372, 0.5889], ["Nb", 0.6149, 0.5029, 0.8464], ["O", 0.7956, 0.9984, 0.8129], ["N", 0.3755, 0.546, 0.7677], ["O", 0.4886, 0.0049, 0.9649], ["O", 0.499, 0.6832, 0.6288], ["O", 0.2918, 0.4933, 0.7085], ["O", 0.4019, 0.296, 0.6847], ["Nb", 0.6022, 0.0784, 0.6665], ["O", 0.8307, 0.3183, 0.8694], ["O", 0.8091, 0.1295, 0.965], ["Nb", 0.7509, 0.8581, 0.881], ["Nb", 0.5387, 0.4391, 0.6667], ["N", 0.6289, 0.8869, 0.86], ["O", 0.3868, 0.435, 0.9183], ["O", 0.555, 0.788, 0.7979], ["Nb", 0.4021, 0.4755, 0.7369], ["O", 0.4839, 0.5256, 0.9645], ["N", 0.6855, 0.8142, 0.9621], ["O", 0.1679, 0.1763, 0.8433], ["Nb", 0.0646, 0.9975, 0.8567], ["O", 0.781, 0.8361, 0.6597], ["O", 0.0557, 0.342, 0.7576], ["Nb", 0.8246, 0.4494, 0.94], ["N", 0.6447, 0.3301, 0.5874], ["N", 0.5384, 0.6019, 0.6792], ["O", 0.9036, 0.4767, 0.6368], ["O", 0.2541, 0.8676, 0.9196], ["Nb", 0.8247, 0.9901, 0.9482], ["O", 0.7056, 0.3342, 0.9661], ["Mg", 0.1542, 0.6774, 0.9404], ["Nb", 0.9526, 0.8344, 0.6634], ["N", 0.0432, 0.0941, 0.7785], ["O", 0.3638, 0.6817, 0.588], ["O", 0.698, 0.446, 0.6833], ["O", 0.1874, 0.8593, 0.5863], ["O", 0.9907, 0.5324, 0.9629], ["O", 0.2105, 0.0616, 0.8844], ["O", 0.1573, 0.502, 0.919], ["Nb", 0.8024, 0.4858, 0.6042], ["O", 0.9339, 0.8274, 0.8827], ["O", 0.3698, 0.7278, 0.6724], ["O", 0.7693, 0.2515, 0.6741], ["O", 0.344, 0.1585, 0.5863], ["O", 0.5917, 0.3648, 0.8742], ["O", 0.4505, 0.0574, 0.6824], ["Nb", 0.5808, 0.7729, 0.6637], ["O", 0.2391, 0.4738, 0.6454], ["O", 0.6642, 0.4686, 0.9268], ["O", 0.4223, 0.1275, 0.917], ["O", 0.3675, 0.821, 0.8817], ["Nb", 0.3435, 0.0095, 0.9487], ["O", 0.8013, 0.9851, 0.9117], ["Nb", 0.1593, 0.2939, 0.774], ["O", 0.4976, 0.9774, 0.586], ["Nb", 0.2832, 0.4772, 0.941], ["O", 0.096, 0.9772, 0.6803], ["O", 0.1843, 0.3704, 0.8108], ["O", 0.5937, 0.5684, 0.7466], ["Nb", 0.6506, 0.6286, 0.9434], ["O", 0.645, 0.1179, 0.8273], ["Nb", 0.5755, 0.6457, 0.7812], ["Nb", 0.5249, 0.8443, 0.6037], ["O", 0.911, 0.0172, 0.8638], ["O", 0.0239, 0.8554, 0.6294], ["Nb", 0.4891, 0.2574, 0.6152], ["O", 0.3175, 0.1422, 0.9657], ["O", 0.0502, 0.5052, 0.685], ["O", 0.3085, 0.6416, 0.9613], ["O", 0.9863, 0.0033, 0.9629], ["Mg", 0.2981, 0.0981, 0.6736], ["Nb", 0.9712, 0.6786, 0.8762], ["Nb", 0.1653, 0.9863, 0.6059], ["O", 0.65, 0.3624, 0.8267], ["Nb", 0.2383, 0.5475, 0.6778], ["O", 0.048, 0.0287, 0.5865], ["Nb", 0.2781, 0.7326, 0.8522], ["Nb", 0.3264, 0.984, 0.8882], ["N", 0.4072, 0.366, 0.632], ["O", 0.6758, 0.862, 0.5855], ["O", 0.4822, 0.0946, 0.8673], ["O", 0.5864, 0.5484, 0.8099], ["O", 0.9326, 0.6685, 0.6747], ["O", 0.0997, 0.3516, 0.8733]]}, "definitions": "The barrier for holes is the channel's valence edge less the insulator's, and that for electrons is the insulator's conduction edge less the channel's. By our own rule, the glass's valence edge passes over one filled level for every 20 anions, which in oxides usually puts it 0.2 to 0.7 eV under the highest, and with nitrogen can put it further. Its conduction edge passes over up to as many empty levels that are spread over fewer than ten atoms.", "run_times": ["r²SCAN and HSE06 on the channel's crystal (4 atoms): 11 s on 16 vCPUs (Intel Xeon).", "melt, quench and vibrations of the glass with PET-MAD, 6 runs (97 atoms): 2,249 to 3,621 s each on 4 vCPUs (AMD EPYC).", "r²SCAN relaxation of the glass in the DFT code, 6 runs (97 atoms): 188 to 632 s each on 16 vCPUs (Intel Xeon).", "levels of the glass in the DFT code, once with HSE06 and twice with dielectric-dependent PBE0, 6 runs (97 atoms): 363 to 1,350 s each on 16 vCPUs (Intel Xeon).", "melt and quench of the insulator on the channel with PET-MAD, 10 runs (284 atoms): 697 to 2,693 s each on 16 vCPUs (AMD EPYC, Intel Xeon).", "r²SCAN relaxation of the stack in the DFT code, 10 runs (374 atoms): 374 to 1,761 s each on 16 vCPUs (Intel Xeon)."]}